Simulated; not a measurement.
{"formula": "CuAsTeSe", "space_group": "R3m", "property": "relaxed structure and formation energy", "method": {"name": "r²SCAN+rVV10", "program": "dft"}, "notes": ["A learned potential took the relaxation's first steps, and DFT finished it. No distortion of lower symmetry was looked for, except any that an order of spins or orbitals brings, so the crystal may be unstable against one.", "The values with spin–orbit coupling rest on a further run, with no atom moved. All the others leave it out.", "The hull is built from a list of measured and predicted phases of these elements, in the same method. Most of those were relaxed by a learned potential and then loosely by DFT, which in a few left the potential's cell as it was.", "In our tests the cohesive energies of 22 transition metals missed by 0.4 eV per atom on average, and a compound carries its elements' errors in proportion.", "Our list of phases has no other structure of this formula, so none was compared.", "Its two gaps alone don't show whether spin–orbit coupling has inverted the bands.", "r²SCAN+rVV10 puts Cu's and Ag's filled d levels too high, so such a compound's gap is typically 0.6 to 1.1 eV too narrow, and can close.", "With spin–orbit coupling a gap in r²SCAN+rVV10 is usually too narrow, unless the bands are inverted, so it needn't be nearer the real one than the gap without."], "caution": "Some of these results are doubtful; see the notes after them.", "values": {"formation_energy_eV_per_atom": 0.018, "energy_above_hull_meV_per_atom": 138, "cohesive_energy_eV_per_atom": 3.08, "band_gap_eV": 0.39, "gap_is_direct": false, "least_direct_gap_eV": 0.51, "density_g_per_cm3": 5.64, "volume_Å3_per_atom": 25.38, "magnetic_order": "none", "formation_energy_with_spin_orbit_eV_per_atom": 0.022, "band_gap_with_spin_orbit_eV": 0.26, "least_direct_gap_with_spin_orbit_eV": 0.28, "dimensions_of_bonding": 3, "is_polar": true, "nearest_neighbours_Å": {"Cu–Se": 2.42, "As–Te": 2.58}, "neighbours": {"Cu": "1 Se at 2.42 Å and 3 Te at 2.61 Å [CuSeTe₃, with angles of 102 and 116°]", "As": "1 Te at 2.58 Å and 3 Se at 2.59 Å", "Te": "1 As at 2.58 Å and 3 Cu at 2.61 Å", "Se": "1 Cu at 2.42 Å and 3 As at 2.59 Å"}, "lowest_mixture_of_other_formulas": [{"formula": "CuAsSe", "space_group": "Pnma", "share_of_atoms": 0.75, "formation_energy_eV_per_atom": -0.159, "structure_is_from": "the Materials Project"}, {"formula": "Te", "share_of_atoms": 0.25}], "energy_above_that_mixture_meV_per_atom": 138}, "structure": {"cell": {"a": 4.427, "c": 17.945}, "sites": [["Cu", "3a", 0, 0, 0], ["As", "3a", 0, 0, 0.4926], ["Te", "3a", 0, 0, 0.6366], ["Se", "3a", 0, 0, 0.1348]], "relaxed_in": "r²SCAN+rVV10", "before_relaxation": {"source": "a calculated one from the Alexandria database", "space_group": "R3m", "cell": {"a": 4.476, "c": 18.398}, "sites": [["Cu", "3a", 0, 0, 0], ["As", "3a", 0, 0, 0.4937], ["Te", "3a", 0, 0, 0.6359], ["Se", "3a", 0, 0, 0.1335]]}}, "notes_on_the_results": {"notes": ["With a gap as narrow as this crystal's, r²SCAN+rVV10 can put the wrong valley lowest, as it does in Ge.", "Through its 3 Se, As shares corners with 6 As (As–Se–As 117°). That count leaves out Cu and Te.", "The formation energy is relative to fcc Cu, grey As, trigonal Te and trigonal Se.", "The CuAsSe in the mixture lies 3 meV per atom below a measured form, which is in space group Pbcn (COD 1528199).", "No moments survive from a start with parallel spins.", "The band gap is indirect, from Γ to a point near k = (0.2, 0.2, 1.47). The least direct gap lies at Γ. Here k is in the reciprocal axes of the conventional cell."], "on_the_method": {"known_error": "On compounds with a large volume per atom in our tests, it missed measured formation enthalpies by 0.06 eV per atom and volumes by 1.7% on average. Its competing phases and elements may have used any of our builds. Put on one zero, their energies agreed within 0.13 meV per atom in nine of ten, but about one magnetic run in fifty ended in another state."}}, "run_times": {"relaxation_and_ground_state": ["The learned potential PET-MAD, first guess at the structure, which DFT may not use (4 atoms): 14 s on 4 vCPUs (AMD EPYC).", "r²SCAN+rVV10 single point, 4 runs (4 atoms): from 10 s (108 k-points, spin-polarised) to 27 s (784 k-points) on 4 vCPUs (Intel Xeon), summing to 70 s.", "r²SCAN+rVV10 relaxation (4 atoms, 196 k-points, 7 steps): 20 s on 4 vCPUs (Intel Xeon).", "r²SCAN+rVV10 single point with band energies, 4 runs (4 atoms, 245 k-points): from 9 s (bands at 38 k-points) to 29 s (bands at 151 k-points) on 4 vCPUs (Intel Xeon), summing to 59 s.", "r²SCAN+rVV10+SOC single point with band energies (4 atoms, 196 k-points, bands at 11 k-points): 37 s on 4 vCPUs (Intel Xeon).", "r²SCAN+rVV10+SOC single point with band energies (4 atoms, 196 k-points, with a search for the band edges over many further k-points): 8 s on 16 vCPUs (Intel Xeon).", "Together these used 15 vCPU-minutes."]}}